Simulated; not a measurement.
{"step": "CHCHCCHCH* + O* → CHCHCCHC* + OH*", "face": "Rh(100)", "about": "Part of a network of reactions for the thermal atomic layer deposition of Rh on itself. The slab was cut from the crystal at rev-vdW-DF2's lattice (a = 3.811 Å), and is 7.6 Å thick, with its lowest 60% of atoms held. In rev-vdW-DF2 its surface energy is 14% above that of the lowest face that was tried, (111). In rev-vdW-DF2's tests of this slab with Cl, CO and an adatom, a finer k-mesh than the energies' moved an energy of adsorption by up to 0.01 eV (0.6%), a wider cell (where the site was the same) by 0.007 eV (0.4%), and more held layers by 0.02 eV (1.1%), where the percentages are of those energies' mean size.", "method": "Plane-wave PAW DFT in our DFT code. rev-vdW-DF2 made the structures and vibrations, from starts that learned potentials proposed, and r²SCAN+rVV10, optB88-vdW and RPBE are single points on those structures. optB88-vdW is close kin to rev-vdW-DF2, so their agreement shows little, and RPBE has no dispersion, so it binds large fragments too weakly. A star marks what is adsorbed. Each fragment is alone in its cell on a clean face, where a film that grows is crowded and rough. Energies are electronic, with no zero-point energy unless they say so. The slab is Rh80, with its lowest 48 atoms held, in a cell of 1.16 nm² by 25 Å, with a dipole correction. Its k-mesh is 2×2 shifted for structures and 3×3 for energies, which are extrapolated from a Gaussian smearing of 0.2 eV. Each energy had a search for lower electronic states. rev-vdW-DF2's also tested for a magnet, and the other methods have spin only where it found one. Wavenumbers are with the slab held still, so by the reduced mass the stretch of a bond to one of its atoms is too low, by up to about half where that atom is much the lighter. Reactants and products are each at their lowest found, and apart, from runs that aren't among those timed here. Atoms count as bonded within 1.22 times the sum of their covalent radii plus 0.1 Å, and hollows of different stacking aren't told apart.", "search": "The learned potential PET-MAD began 18 scans and 40 guesses with the bonds half made, and refined the lowest, which it also tried at 24 other places. Another learned potential climbed from 32 copies of the lowest tops. DFT tried 1 of the lowest paths, and a lower one may exist. Moves between sites and conformers are taken to be faster than the step. One calculator jumped between all these structures, which is the likely cause of any warning on its trajectory's energy.", "known_errors": ["Against 15 barriers of small molecules on Ru, Rh, Ir and NiAl, derived from measurements (three are those of functionals that match molecular beams, one of them RPBE), the mean absolute error was 0.41 eV (46% of the mean size) in rev-vdW-DF2, 0.50 (55%) in r²SCAN+rVV10, 0.35 (39%) in optB88-vdW and 0.16 (18%) in RPBE. On average rev-vdW-DF2 put the 7 from the gas 0.56 eV (77%) too low, the 5 splittings on the surface 0.29 eV (31%) too low and the 3 recombinations 0.28 eV (22%) too high. In rev-vdW-DF2, 29 differences between them of over 0.2 eV (0.87 on average) were 58% off, and 86% had the right sign. So rev-vdW-DF2 missed our pass mark (0.2 eV and 25%, with differences under 50% off and 85% right in sign). RPBE met it. Trends between faces are barely tested. No measured case had a halogen, a precursor or a large ligand, or was on Mo or a silicide.", "A random 162 steps were searched again on PET-MAD alone, about three times as hard and from another seed. In rev-vdW-DF2 its top was over 0.1 eV lower (about 14% of a typical barrier) in 24, and that much higher in 11. Only 10 of the lower ones were converged saddles that lead to the products, and those were at most 0.5 eV lower.", "As a test of the program alone, VASP made r²SCAN+rVV10 single points on the same structures for 1099 steps of smaller fragments without spin. Its barriers differed from our DFT code's by a mean 0.004 eV (0.6% of their mean size), and by at most 0.03."], "outcome": "The top is a saddle that was converged on DFT's forces, with a negative curvature along its mode. DFT relaxations from its two sides gave the structures before and after it. Those could stop at 0.05 eV/Å, so either may be a shelf and no true minimum.", "top_above_the_reactants_eV": {"rev-vdW-DF2": 0.76, "r²SCAN+rVV10": 0.85, "optB88-vdW": 0.81, "RPBE": 0.8, "range": "0.09 eV, 11% of their mean size (0.09 eV without RPBE)"}, "reaction_energy_eV": {"rev-vdW-DF2": 0.35, "r²SCAN+rVV10": 0.33, "optB88-vdW": 0.4, "RPBE": 0.26, "range": "0.14 eV, 42% of their mean size (0.07 eV without RPBE)", "signs": "agree"}, "rates": {"about": "By transition-state theory, at kT/h over the highest in free energy of the top and the two sides, with no tunnelling, diffusion or count of equivalent paths. Where two fragments meet, a constant is per site, and is to be multiplied by both coverages. The adsorbate's atoms vibrate harmonically on a rigid slab, with imaginary modes and those under 50 cm⁻¹ raised to that, which understates the entropy of what is loosely bound.", "°C": [200, 300, 400], "forward": {"rev-vdW-DF2_zero_point_change_to_the_top_eV": -0.12, "rev-vdW-DF2_prefactor_over_the_top_at_300_°C_per_s": "2.3e+12", "log10_rate_constant_per_s": {"rev-vdW-DF2": [5.5, 6.7, 7.6], "r²SCAN+rVV10": [4.6, 6.0, 6.9], "optB88-vdW": [5.0, 6.3, 7.2], "RPBE": [5.0, 6.3, 7.2], "range": [0.9, 0.7, 0.7], "range_without_RPBE": [0.9, 0.7, 0.7]}}, "backward": {"rev-vdW-DF2_zero_point_change_to_the_top_eV": -0.13, "rev-vdW-DF2_prefactor_over_the_top_at_300_°C_per_s": "1.8e+12", "log10_rate_constant_per_s": {"rev-vdW-DF2": [9.3, 9.8, 10.2], "r²SCAN+rVV10": [8.1, 8.8, 9.3], "optB88-vdW": [9.3, 9.8, 10.1], "RPBE": [7.8, 8.6, 9.2], "range": [1.5, 1.2, 1.0], "range_without_RPBE": [1.2, 1.0, 0.9]}}}, "in_rev-vdW-DF2": {"apart": {"CHCHCCHCH*": "C to 2 Rh (×3); C to 1 Rh (×2)", "O*": "O to 4 Rh", "CHCHCCHC*": "C to 3 Rh; C to 1 Rh (×2); C to 2 Rh (×2)", "OH*": "O to 2 Rh"}, "along_the_path": {"before": {"eV_against_the_top_on_the_structures_mesh": -0.69, "parting_C8–H9_Å": 1.1, "forming_H9–O10_Å": 2.22, "bonded": "C to 2 Rh (×3); C to 1 Rh (×2); O to 2 Rh"}, "top": {"eV_against_the_top_on_the_structures_mesh": 0.0, "parting_C8–H9_Å": 1.38, "forming_H9–O10_Å": 1.25, "bonded": "C to 2 Rh (×3); C to 1 Rh (×2); O to 2 Rh"}, "after": {"eV_against_the_top_on_the_structures_mesh": -0.42, "parting_C8–H9_Å": 2.17, "forming_H9–O10_Å": 0.98, "bonded": "C to 2 Rh (×3); C to 1 Rh (×2); O to 2 Rh"}}, "at_the_top": {"bonds_to_the_slab_Å": {"C1–Rh(s)": [2.03, 2.08], "C3–Rh(s)": [2.46], "C5–Rh(s)": [2.02, 2.06], "C6–Rh(s)": [2.49], "C8–Rh(s)": [1.96, 2.02], "O10–Rh(s)": [1.99, 1.99]}, "own_bonds_Å": {"C1–C3": 1.43, "C3–C5": 1.44, "C5–C6": 1.46, "C6–C8": 1.42, "C8–H9": 1.38, "H9–O10": 1.25}, "bader_charge_e": -1.15, "bader_charges_e": {"C1": -0.23, "C3": -0.06, "C5": -0.2, "C6": -0.06, "C8": -0.38, "O10": -0.84}, "work_function_eV": {"clean": 5.37, "with_it": 5.01}, "d_band_centre_of_the_bonded_atoms_when_clean_eV": -1.69, "largest_move_of_a_slab_atom_Å": 0.14, "wavenumbers_cm-1": "1474i 167 220 246 352 363 369 386 429 467 489 507 531 560 622 735 806 862 977 1060 1099 1135 1166 1179 1241 1322 1349 2964 2978 2991", "structure_Å": "C1 0.00 0.00 1.59; H2 -0.06 -0.85 2.30; C3 -0.49 1.27 2.03; H4 -1.16 1.30 2.90; C5 0.00 2.52 1.51; C6 -0.49 3.81 1.98; H7 -1.16 3.83 2.85; C8 0.04 5.01 1.44; H9 0.00 6.35 1.75; O10 0.00 7.57 1.50; Rh(s) -1.38 -0.27 0.06; Rh(s) 1.33 -0.24 0.08; Rh(s) -1.48 2.40 0.08; Rh(s) 1.38 2.43 0.04; Rh(s) -1.44 5.09 0.08; Rh(s) 1.42 5.08 0.05; Rh(s) -1.39 7.80 0.10; Rh(s) 1.39 7.81 0.10"}}, "run_times": ["a search for a fragment's poses with the learned potential PET-MAD (89 atoms): 875 s on 16 vCPUs (Intel Xeon).", "a search for a step's saddles with the learned potential PET-MAD (90 atoms): 2,469 s on 16 vCPUs (Intel Xeon).", "rev-vdW-DF2 search for a saddle and its ends in our DFT code, with the learned potential PET-MAD choosing the steps (90 atoms): 684 s on 16 vCPUs (AMD EPYC).", "rev-vdW-DF2 relaxation of a slab in our DFT code (80 atoms): 67 s on 16 vCPUs (Intel Xeon).", "rev-vdW-DF2 single point on a slab in our DFT code, with a search for lower electronic states, 3 runs (80 to 90 atoms): 36 to 642 s each on 16 vCPUs (AMD EPYC).", "r²SCAN+rVV10 single point on a slab in our DFT code, with a search for lower electronic states, 2 runs (80 to 90 atoms): 157 to 434 s each on 16 vCPUs (AMD EPYC).", "optB88-vdW single point on a slab in our DFT code, with a search for lower electronic states, 2 runs (80 to 90 atoms): 90 to 129 s each on 16 vCPUs (AMD EPYC, Intel Xeon).", "RPBE single point on a slab in our DFT code, with a search for lower electronic states, 2 runs (80 to 90 atoms): 69 to 153 s each on 16 vCPUs (AMD EPYC, Intel Xeon).", "searches for saddles and their ends with a learned potential, and not DFT (90 atoms): 10 s on one shared H100.", "rev-vdW-DF2 force constants of an adsorbate by finite differences in our DFT code, 2 runs (90 atoms): 620 to 976 s each on 16 vCPUs (AMD EPYC)."]}